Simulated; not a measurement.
{"formula": "ScB12", "space_group": "Fm-3m", "property": "core-level shift in X-ray photoemission", "of": {"line": "Sc 2p", "reference": "scandium, in space group 194"}, "method": {"name": "r²SCAN without spin–orbit coupling, with a core electron lifted to the Fermi level on one atom in a supercell of 104 atoms, and the valence electrons relaxed (ΔSCF). Our own script subtracts the reference crystal's result", "program": "VASP 6.6.1", "known_error": "In our tests on 43 lines of metals it missed the measured shifts by 0.3 eV on average, and Pd's and Pt's in intermetallics were about 0.6 too high."}, "notes": ["A positive shift is a higher binding energy than the reference's. The initial-state part is from the level's depth in the ground state, and the screening part is positive where the hole is screened less well than in the reference. Satellites, vibrations and surfaces are left out.", "The level's depth is from the crystal's own cell, and the screening part from two runs of the supercell with the same settings, with the hole and without. There the hole's atom is a species of its own, and the others may have softer PAW files.", "The reference was calculated at its measured structure."], "structure": {"cell": {"a": 7.4}, "sites": [["Sc", "4a", 0, 0, 0], ["B", "48i", 0.5, 0.1693, 0.1693]], "relaxed_in": "r²SCAN", "starting_structure": "a measured one from the Crystallography Open Database"}, "values": {"binding_energy_from_the_fermi_level_eV": 399.28, "binding_energy_shift_eV": 0.98, "initial_state_part_eV": 0.65, "screening_part_eV": 0.33, "counted_from": "the Fermi level", "reference_counted_from": "the Fermi level"}, "ground_state": {"method": "r²SCAN", "program": "our DFT code", "energy_above_hull_meV_per_atom": 0, "magnetic_order": "none"}, "run_times": {"this_property": ["VASP, r²SCAN ground state with its core levels, 2 runs: 19 s (13 atoms, 1,024 k-points) and 26 s (2 atoms, 5,200 k-points) on 16 vCPUs (AMD EPYC).", "VASP, r²SCAN ΔSCF core-level binding energy from a ground state and a core-hole run, 2 runs: 6.4 min (104 atoms, 3×3×3 k-mesh) and 11 min (36 atoms, 48 k-points) on 16 vCPUs.", "Together these used 4.8 vCPU-hours.", "Its runs, timed or not, include those on its reference."]}}